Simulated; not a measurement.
{"reaction": "In(hfac) + H2O → In(OH) + Hhfac", "what": "Exchange of hfac in (hexafluoroacetylacetonato)indium with H2O, in the gas", "ligands": {"hfac": "hexafluoroacetylacetonato", "OH": "hydroxo"}, "about": "Each species is calculated as one uncharged molecule in vacuum, in its lowest form found, whatever its form in a real solid, liquid or vapour. Molecules are chosen to fill series, and some have never been made.", "series": ["Exchange of hfac in M(hfac) with H2O, in the gas", "Exchange of X in InX with H2O, in the gas"], "method": {"program": "The DFT code, in Gaussian basis sets, with all electrons and scalar relativity (X2C).", "structures": "Shapes, conformers and spins were searched with the learned potential OrbMol-v2. The lowest few of each spin were then relaxed in PBE0-D3(BJ), which also gave the harmonic vibrations. That used x2c-TZVPPall on C and H, and the energies' basis on other atoms.", "energies": "Single points on those structures, each with a search for lower electronic states, in x2c-TZVPPall (quadruple zeta from K on) with added diffuse functions, and with no counterpoise correction. Open shells are unrestricted, and so is a singlet where that lowers it. Each species has the spin that is lowest in ωB97M-V, which is the main method. ωB97M(2) is a double hybrid.", "CCSD(T)": "On restricted Hartree–Fock orbitals, in x2c-TZVPPall, plus MP2's change on going to x2c-QZVPPall with added diffuse functions. Hf to Hg instead have cc-pwCVTZ-PP and cc-pwCVQZ-PP, with core potentials. The valence is correlated, with any shells just under it, and the rest is frozen. It isn't extrapolated to a complete basis.", "thermal_terms": "An ideal gas at 1 bar, of rigid rotors with PBE0-D3(BJ)'s unscaled harmonic vibrations. The entropy of modes under about 100 cm⁻¹ is damped by Grimme's formula. Only one conformer counts, so entropies and free energies of floppy molecules are rough. All the methods share these terms, and the spin–orbit shift.", "charges_and_bond_orders": "Intrinsic charges and spin populations come from the DFT code's own form of intrinsic atomic orbitals, and bond orders are Wiberg–Mayer indices in similar orbitals.", "spin_orbit_coupling": "Its shift is that of self-consistent two-component PBE0, in a triple-zeta basis with spin–orbit core potentials on heavy atoms. A light degenerate radical has its first-order lowering instead, and a free F, Cl or Br atom has its hydride's shift plus that lowering (an atom's from the DFT code's built-in PBE atom)."}, "check_against_measurements": "This reaction counts as unchecked, as the check had too few cases like it. On 30 measured exchange enthalpies (nearly all the mean, per ligand, of replacing all of a centre's halides, methyls or hydrides with HF or water), ωB97M-V is off by a mean of 5 kJ/mol (11%), and passes the marks that were set beforehand.", "check_of_the_search": "Of 139 random reactions that were searched again, with 2.5 times the effort and other random starts, 0 of 263 species and 2 of 32 saddles came out over 4 kJ/mol lower. The largest fall in a barrier was 41 kJ/mol (13%). The reaction enthalpies moved by a mean of 0.1 kJ/mol (0.04%). That leaves out 1 whose repeat hadn't ended.", "products_less_reactants": {"enthalpy_at_298_K_kJ_per_mol": {"ωB97M-V": 95.3, "PBE0-D3(BJ)": 93.8, "r²SCAN-D4": 95.7, "ωB97M(2)": 94.8, "CCSD(T)": 97.3}, "agreement": "The 5 values agree on its sign. They span 4 kJ/mol, or 4% of ωB97M-V's.", "its_parts_kJ_per_mol": {"ωB97M-V electronic energy": 96.3, "spin–orbit shift": -0.3, "PBE0-D3(BJ) zero-point energy": 3.6, "heating to 298 K": -4.2}, "PBE0-D3(BJ)_entropy_at_298_K_J_per_mol_K": 23, "ωB97M-V_Gibbs_energy_at_1_bar_kJ_per_mol": {"298 K": 89, "500 K": 83, "700 K": 77}, "D3(BJ)_dispersion's_part_of_PBE0's_value_kJ_per_mol": 4.7}, "barrier": {"path": "One step, in the reactant's spin, in which one molecule of the co-reactant binds to the centre, and passes a hydrogen to the leaving ligand's donor atom. No other mechanism was searched, and one may be faster. Any complex of the two reactants isn't calculated here. Where a Lewis acid meets a base such as NH3 or H2O, the barrier from their complex can be higher by 100 kJ/mol or more.", "no_result": "In 48 tries the learned potential OrbMol-v2 found no saddle point that joins these reactants and products. That doesn't show that there is none."}, "species": [{"species": "In(hfac)", "name": "(hexafluoroacetylacetonato)indium", "formula": "C5HF6InO2", "spin": "singlet", "spins_tried": ["singlet", "triplet"], "starts_relaxed": {"by the learned potential": 30, "by DFT, until clearly higher": 4}, "in_PBE0-D3(BJ)": {"bonds_to_the_centre": [{"ligand": "hfac", "count": 1, "binds": "by 2 of its 2 possible donor atoms", "distances_Å": {"In–O": [2.292, 2.293]}, "sum_of_those_bonds'_orders": 0.75, "ligand's_intrinsic_charge_e": -0.58}], "angles_degrees": {"O–In–O": [77]}, "centre's_charge_e": {"intrinsic": 0.58, "Bader": 0.81}, "dipole_moment_D": 2.22, "highest_filled_level_eV": -7.64, "orbital_gap_eV": 5.02, "zero_point_energy_kJ_per_mol": 174.1, "entropy_at_298_K_J_per_mol_K": 491, "strongest_harmonic_infrared_bands_[cm⁻¹,km/mol]": [[1196, 489], [1236, 496], [1279, 450], [1523, 252], [1707, 536]], "atoms_Å": "In 0.000 0.000 0.000; F 3.082 -3.316 -3.390; C 2.360 -2.198 -3.290; F 3.142 -1.175 -3.635; F 1.365 -2.276 -4.175; C 1.789 -1.972 -1.877; O 1.115 -0.925 -1.777; C 2.072 -2.920 -0.897; C 1.602 -2.807 0.410; C 1.976 -3.915 1.413; F 0.871 -4.485 1.894; F 2.729 -4.876 0.874; F 2.652 -3.393 2.437; O 0.895 -1.905 0.908; H 2.676 -3.772 -1.158"}}, {"species": "H2O", "name": "water", "formula": "H2O", "smiles": "O", "spin": "singlet"}, {"species": "In(OH)", "name": "hydroxoindium", "formula": "HInO", "spin": "singlet", "spins_tried": ["singlet", "triplet"], "starts_relaxed": {"by the learned potential": 14, "by DFT, until clearly higher": 6}, "in_PBE0-D3(BJ)": {"bonds_to_the_centre": [{"ligand": "OH", "count": 1, "distances_Å": {"In–O": 2.022}, "bond_order": 0.86, "relaxed_force_constant_N_per_m": 235, "ligand's_intrinsic_charge_e": -0.54}], "centre's_charge_e": {"intrinsic": 0.55, "Bader": 0.71}, "dipole_moment_D": 1.95, "highest_filled_level_eV": -6.8, "orbital_gap_eV": 5.38, "zero_point_energy_kJ_per_mol": 29.4, "entropy_at_298_K_J_per_mol_K": 256, "strongest_harmonic_infrared_bands_[cm⁻¹,km/mol]": [[456, 91], [547, 93], [3920, 34]], "atoms_Å": "In 0.000 0.000 0.000; O -0.841 1.158 -1.429; H -0.394 1.818 -1.960"}}, {"species": "Hhfac", "name": "hexafluoroacetylacetone (enol)", "formula": "C5H2F6O2", "smiles": "O=C(/C=C(\\O)C(F)(F)F)C(F)(F)F", "spin": "singlet"}], "run_times": ["search over shapes, conformers and spins, with the learned potential OrbMol-v2, 4 runs (3 to 15 atoms): 10 to 69 s each on 4 vCPUs (AMD EPYC, Intel Xeon).", "PBE0-D3(BJ) relaxations and vibrations, in the DFT code, 2 runs (15 atoms): 81 to 619 s each on 8 vCPUs (AMD EPYC).", "single points in four functionals, with PBE0's charges and bond orders, in the DFT code, 2 runs (15 atoms): 58 to 183 s each on 8 vCPUs (AMD EPYC).", "PBE0-D3(BJ) relaxations and vibrations, in the DFT code, 2 runs (3 atoms): 7 to 111 s each on 4 vCPUs (AMD EPYC).", "single points in four functionals, with PBE0's charges and bond orders, in the DFT code, 2 runs (3 atoms): 13 to 49 s each on 4 vCPUs (AMD EPYC).", "PBE0 single points without and with spin–orbit coupling, in the DFT code, 2 runs (15 atoms): 8 to 21 s each on 8 vCPUs (AMD EPYC).", "CCSD(T) in a triple-zeta basis, and MP2 in a quadruple-zeta one, in the DFT code (15 atoms): 39 s on one H200.", "PBE0 single points without and with spin–orbit coupling, in the DFT code, 2 runs (3 atoms): 3 to 5 s each on 4 vCPUs (AMD EPYC).", "CCSD(T) in a triple-zeta basis, and MP2 in a quadruple-zeta one, in the DFT code, 2 runs (3 atoms): 3 to 7 s each on 4 vCPUs (AMD EPYC).", "CCSD(T) in a triple-zeta basis, and MP2 in a quadruple-zeta one, in the DFT code (15 atoms): 618 s on 16 vCPUs (AMD EPYC).", "search for the saddle point, with the learned potential OrbMol-v2 (18 atoms): 527 s on 4 vCPUs (AMD EPYC)."]}